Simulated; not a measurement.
{"film": "Mo", "face": "Mo(110)", "precursor": "MoH2(EtCp)2", "co_reactants": ["HCHO"], "abbreviations": {"EtCpH": "1-ethylcyclopentadiene, C7H10", "EtCp": "ethylcyclopentadienyl, C7H9"}, "about": "A calculated cycle of thermal atomic layer deposition (ALD), in growth on one face of the film itself, so it says nothing of nucleation on another material. Its values are calculated, and use a measurement only where they say so. The precursor and the process may never have been tried, and volatility wasn't calculated. * marks an adsorbed species, (g) a gas and (s) a solid. Formulas show which atoms are joined, and no multiple bonds.", "caveat": "In rev-vdW-DF2's tests of this slab with Cl, CO and an adatom, a finer k-mesh than the energies' moved an energy of adsorption by up to 0.03 eV (1.5%), a wider cell (where the site was the same) by 0.02 eV (0.8%), and more held layers by 0.02 eV (0.9%), where the percentages are of those energies' mean size. ", "series": ["Thermal ALD on Mo(110) with HCHO, in which the metal's precursor changes", "Thermal ALD on Mo(110) from MoH2(EtCp)2, in which the co-reactant changes", "Thermal ALD from MoH2(EtCp)2 and HCHO, in which the film or its face changes"], "conditions": "MoH2(EtCp)2 at 10 Pa for 2 s, then HCHO at 100 Pa for 10 s, each followed by 5 s in vacuum.", "method": {"slab": "The slab was cut from the crystal at rev-vdW-DF2's lattice (a = 3.149 Å), and is 6.7 Å thick, with its lowest 50% of atoms held.", "dft": "Plane-wave PAW DFT in our DFT code. Each adsorbed fragment and each step was calculated alone on a slab about 11 to 14 Å wide. Learned potentials proposed poses and paths, and rev-vdW-DF2 gave the structures and the adsorbates' harmonic vibrations. r²SCAN+rVV10, optB88-vdW and RPBE are single points on those. optB88-vdW is close kin to rev-vdW-DF2, so their agreement shows little. RPBE has no dispersion, and can leave a molecule unbound on those structures, which acts as a false barrier to its landing, so its kinetics means little for bulky precursors.", "network": "The steps were listed by rule: the loss of each ligand, the scissions of small fragments, chosen transfers of H and of ligands, and the ways to volatile products. A step outside that list may be faster. A metal complex or silane that any of our cycles doses is taken only in the pose in which it lands, even where a step makes it on the face. Some have a form that is lower by 0.2 to about 2 eV, so such a step can be far too slow. A larger ligand breaks down only by the one or two routes that a rough search with the learned potential PET-MAD found easiest, and takes H in one order. That choice matters: for one Ru precursor, adding other cycles' carbon fragments cut the growth 7 to 600 times, and the precursor's own deposition thousands of times.", "rates": "Harmonic transition-state theory, on the adsorbates' own modes less a saddle's lowest, with those under 50 cm⁻¹ raised to that, and ideal gases with their full entropy. There's no tunnelling, and equivalent paths count once. Diffusion and a molecule's landing in its adsorbed state are assumed to have no barrier. An atom joins or leaves a solid, with no barrier, as a bare adatom. On a flat face a lone one usually lies well above the solid, so the last ligand may leave more easily at a real step or island. A metal atom can also do so with one of the face's O, as at a kink, and in a further run with one halogen. Either can give etching, which may or may not be real. Where DFT's layers of a compound film's own elements, or of Al or Zn, gather into islands, atoms also pass straight between those and the solids, which can speed etching as well as growth, though a step's values are a lone adatom's. Other atoms first have to leave theirs.", "simulation": "Our own mean-field rate equations, with 15 sites a nm² and nothing fitted to measurements, ran from the clean face for up to 100 cycles. Residues can go on building up for thousands, so even a growth that isn't marked as still changing may later fall, or stop. By-products never return, one with a metal, Si or B but no C or H leaves no faster than its vapour pressure in that functional allows (where it isn't also a reactant, and the calculated solids and 100 Pa of O2 can make it up; RPBE's is often many powers of ten above the others', and can give false etching), and the face keeps its structure. In a cycle, residues stay on top and block the face, and a solid that their chemical potentials favour is only noted. The precursor was also run by itself, on the steps that all its cycles on this face share, and once more with its metal's carbides, nitrides, oxides and phosphides free to grow and one atomic layer of the film within reach. Any carbon of its own can also become graphite, with no barrier, in a third such run, and in no other. In those three its own O, and its N except on a nitride, are crowded as its other fragments are. No other solid has a surface of its own, so the model can miss the growth of an oxide that ends a real window. The cycles ended sooner only where they repeated exactly, or were very slow to integrate. Any others are marked as still changing if their deposit varied by over 5% plus 0.005 atoms a nm² in the last 30, unless they swing. A swing's mean can depend on the time steps. Bare foreign adatoms that are under 1e-20 a site name no solid, unless the face also holds islands of them, or bare carbon chains.", "crowding": "A fragment's binding weakens as in DFT's layers of it, or of one with the same two or more atoms other than H, and steeply beyond the densest, which a small cell can make too sharp for a large ligand. Any other, and NH3, is raised by the layer's spreading pressure times its van der Waals footprint, and if it's volatile by at most its binding. Any attraction in DFT's layers is left out, unless single atoms gather into islands. A gas with a calculated vapour pressure counts as volatile above 1e-4 Pa, a sharp switch that can itself start or stop the growth. Only this cycle's own layers lend their curves, so another cycle on this face may crowd the same fragment differently. A molecule that may lie on top of the layer takes almost no room, so one that evaporates slowly can pile up past a layer. A metal complex's saddle is raised as its reactants are, and any other by the mean of its two sides. There are no hydrogen bonds between unlike species, so NH3 and H2O are hindered too much. In 5678 of our rev-vdW-DF2 calculations of a fragment or a saddle in a layer of another, made after this rule was chosen, the mean rise was 0.52 eV, and 0.80 eV by this rule, whose mean error was 0.50 eV (77% of the rises' mean size). 40% of those layers were of O, CO, Cl or F, and 75% on pure metals. A full layer can jam, since a step's products need their whole size in it, which can give a false lack of growth. Growth can be very sensitive to those sizes: making one residue 7% smaller cut one cycle's a hundredfold, and giving fragments that differ only in H their own sizes, in place of one, moved some onsets by over 200 K, in several functionals alike. The model also assumes that H crowds only H, that bare metal atoms crowd only each other, that a co-reactant's own O, N, halogen, Si, B, Al or Zn species crowd only each other (but for O beside a halide or oxide precursor), and that all the rest crowd each other. In DFT's layers those groups do crowd each other. The assumption stands in for a real layer's defects and for reactions on top of it, so the groups' amounts can add up to more than a real face holds. One further run has a single group. Where a layer was calculated in two cells, and its lone fragment binds more strongly in the wider one than in the narrower, that gain counts as part of the crowding here, also for the fragments that take its curve, and so isn't in the printed steps."}, "checks_against_measurements": ["This model missed our pass mark against published processes (70% of each outcome right, and temperatures within 50 K, better than guessing their median and 75% in order). So did an earlier version, whose cases guided its changes. It ran at its own doses, on flat faces, and is fitted to no case, but wasn't built blind to any. Growth counted, self-limited or not, at any temperature that the paper tried, unless one foreign solid stayed favoured. The figures are rev-vdW-DF2's. Its new cases are too few for a pass. Of 6 processes that grew the metal, it grew it in 3, but all of those are just old cases with one more dose. In 6 that grew an oxide or a nitride, it grew no metal, but nothing else either. For 7 precursors, its temperatures of decomposition were a mean 219 K from the published ones (42% of the absolute temperature; +162 K with its sign), or 120 K (23%; +40 K) if their carbon can become graphite, against 85 K for guessing their median. Many of the published ones are only upper bounds, and one is disputed. On the old cases, which are no test of the changes, it grew the metal in 19 of the 24 that did (RPBE in 4, and rev-vdW-DF2 in 2 if every adsorbate crowds every other), and wrongly in 3 of the 11 that didn't. It was off by 78 K (16%; +58 K) in 18 lowest reported temperatures of growth, against 47 K for guessing, and by 267 K (50%; +255 K) in 8 of decomposition, or 126 K (24%; +37 K) with graphite, against 86 K. Temperatures outside 50 to 650 °C count as those ends, and without graphite 9 of the 15 precursors didn't decompose below 650 °C. Most of the processes that grew the metal burn the ligands of Ru, Rh or Ir, and none confirms the model's growth from a chloride, or of a silicide or an aluminide.", "Against the tabulated enthalpies of 26 whole reactions of 12 precursors (halides, carbonyls and RuO₄), for each molecule of precursor, the mean absolute error was 1.57 eV (47% of the mean size) in rev-vdW-DF2, 1.59 (47%) in r²SCAN+rVV10, 1.94 (57%) in optB88-vdW and 1.76 (52%) in RPBE. Every one was too far uphill in every method, so the methods' spread doesn't show this error. VASP repeated three of them in all but RPBE, and was a further 0.05 to 0.36 eV uphill (2% to 13% of the error). In rev-vdW-DF2, 93 differences between them of over 0.3 eV (5.1 on average) were 15% off, and 95% had the right sign. So rev-vdW-DF2 missed our pass mark (0.5 eV and 15%). For 3 that burn two precursors' ligands, the mean absolute error was 5.53 eV (8.9% of the mean size) in rev-vdW-DF2, 4.46 (7.1%) in r²SCAN+rVV10, 5.67 (9.1%) in optB88-vdW and 4.88 (7.8%) in RPBE. So rev-vdW-DF2 missed our pass mark (the same).", "Against 15 barriers of small molecules on Ru, Rh, Ir and NiAl, derived from measurements (three are those of functionals that match molecular beams, one of them RPBE), the mean absolute error was 0.41 eV (46% of the mean size) in rev-vdW-DF2, 0.50 (55%) in r²SCAN+rVV10, 0.35 (39%) in optB88-vdW and 0.16 (18%) in RPBE. On average rev-vdW-DF2 put the 7 from the gas 0.56 eV (77%) too low, the 5 splittings on the surface 0.29 eV (31%) too low and the 3 recombinations 0.28 eV (22%) too high. In rev-vdW-DF2, 29 differences between them of over 0.2 eV (0.87 on average) were 58% off, and 86% had the right sign. So rev-vdW-DF2 missed our pass mark (0.2 eV and 25%, with differences under 50% off and 85% right in sign). RPBE met it. Trends between faces are barely tested. No measured case had a halogen, a precursor or a large ligand, or was on Mo or a silicide.", "Against 9 binding energies of H, O and small molecules on Ru, Rh and Ir, derived from measurements, the mean absolute error was 0.33 eV (29% of the mean size) in rev-vdW-DF2, 0.49 (43%) in r²SCAN+rVV10, 0.33 (29%) in optB88-vdW and 0.29 (25%) in RPBE. In rev-vdW-DF2, all of them were too strong. RPBE's error is mostly that of NH₃ and two alkanes, which it binds too weakly or not at all. In rev-vdW-DF2, 7 differences between them of over 0.2 eV (0.61 on average) were 25% off, and 100% had the right sign. So rev-vdW-DF2 missed our pass mark (0.2 eV and 25%, with differences under 50% off and 85% right in sign). Trends between faces are barely tested. No measured case had a halogen, a precursor or a large ligand, or was on Mo or a compound."], "this_network": {"fragments": 76, "steps": {"with a saddle": 108, "with no saddle on their lowest proposed path": 1, "with an estimated top": 5, "dropped, since a fragment of theirs falls apart by itself": 1}, "layers": 11}, "how_steps_are_given": "Each functional's list is the reaction energy and the barrier (electronic, in eV), and log10 of the rate constant per second at 200, 300 and 400 °C. All are for the bare face, and count from reactants that lie apart, so crowding changes them. A rate is the constant times each reactant's coverage, and a landing's is for one site at its dose's pressure. The bonds and the prefactor are rev-vdW-DF2's, and the prefactor goes with the electronic barrier at 300 °C. The lists of fastest steps rank only scissions, chosen transfers and desorption, and not additions or most other reverse steps, which may be faster.", "cycle": {"simulation": "rev-vdW-DF2's at 650 °C", "outcome": "self-limited growth, with solid C favoured", "its last cycle's balance for each Mo atom, to two figures, without traces but with side reactions, which an endless supply of gas can make huge": "MoH2(EtCp)2(g) + 1.2e+07 HCHO(g) → Mo(s) + 37 CO2(g) + 26 C2H2(g) + 1.2e+07 CO(g) + 1.2e+07 H2(g) + 0.19 H2O(g)", "route": "One closed route along that cycle's net flows, for one unit of Mo. Others run beside it, so its net reaction needn't be the balance.", "net": {"reaction": "MoH2(EtCp)2(g) + 7 HCHO(g) → Mo(s) + 7 C2H2(g) + 7 CO(g) + 10 H2(g)", "electronic energy, and free energy at 200, 300 and 400 °C with each gas at 1 bar, in eV": {"rev-vdW-DF2": [20.46, 7.2, 4.92, 2.62], "r²SCAN+rVV10": [21.9, 8.64, 6.36, 4.06], "optB88-vdW": [19.65, 6.39, 4.11, 1.81], "RPBE": [18.06, 4.81, 2.53, 0.23]}, "agreement": "The functionals agree on the sign at 300 °C, where they differ by up to 3.83 eV, or 85% of its mean size.", "by_other_methods": {"about": "Enthalpy at 298 K, partly from measurement. The gases and the solid's free atoms are in each method, in Gaussians, with rev-vdW-DF2's vibrations. The atoms condense by their elements' measured enthalpies of sublimation (CRC Handbook, 2000), and a compound forms from its elements in rev-vdW-DF2. It has no spin–orbit coupling, whose lowering of a heavy atom would put deposition further downhill. No rate or simulation uses it. Against the tabulated enthalpies of 12 reductions of gaseous halides and oxides by H₂, the mean absolute error was 0.46 eV (20% of the mean size) in ωB97M-V, 0.55 (23%) in ωB97M(2) and 0.35 (15%) in CCSD(T). So ωB97M-V missed our pass mark (0.5 eV and 15%). On the 26 reactions by which the slabs' methods were checked, the mean absolute error was 0.72 eV (21% of the mean size) in ωB97M-V, 0.85 (25%) in ωB97M(2) and 0.32 (9.4%) in CCSD(T). On the 3 that burn ligands, the mean absolute error was 1.68 eV (2.7% of the mean size) in ωB97M-V, 1.68 (2.7%) in ωB97M(2) and 0.32 (2.1%) in CCSD(T) (on the 1 that gave a value). No scored case had Rh or Ir.", "enthalpy_at_25_°C_eV": {"CCSD(T)": 14.95, "ωB97M-V": 15.56, "ωB97M(2)": 15.82}}}, "doses": [{"dose": "MoH2(EtCp)2", "sum": "MoH2(EtCp)2(g) → Mo(s) + 10 H2(g) + 6 C2* + 2 C*", "steps": [{"step": "MoH2(EtCp)2(g) → MoH2(EtCp)2*", "rev-vdW-DF2": [-4.77, 0.0, 3.7, 3.6, 3.6], "r²SCAN+rVV10": [-5.22, 0.0, 3.7, 3.6, 3.6], "optB88-vdW": [-4.59, 0.0, 3.7, 3.6, 3.6], "RPBE": [-2.17, 0.0, 3.7, 3.6, 3.6]}, {"step": "MoH2(EtCp)2* → MoH2(cyclo[C(CHCH3)CHCHCHCH])(EtCp)* + H*", "rev-vdW-DF2": [-0.75, 0.3, 10.7, 11.0, 11.3], "r²SCAN+rVV10": [-0.9, 0.3, 10.7, 11.1, 11.3], "optB88-vdW": [-0.67, 0.35, 10.2, 10.6, 11.0], "RPBE": [-0.26, 0.48, 8.8, 9.5, 10.0], "bonds_at_the_saddle": "C–H 1.46 Å", "log10_prefactor": 13.7}, {"step": "MoH2(cyclo[C(CHCH3)CHCHCHCH])(EtCp)* → MoH2(EtCp)* + cyclo[C(CHCH3)CHCHCHCH]*", "rev-vdW-DF2": [-0.28, 0.23, 10.4, 10.9, 11.2], "r²SCAN+rVV10": [-0.33, 0.25, 10.2, 10.7, 11.1], "optB88-vdW": [-0.36, 0.18, 11.0, 11.4, 11.6], "RPBE": [-0.69, 0.1, 11.8, 12.0, 12.2], "bonds_at_the_saddle": "Mo–C 2.99 Å", "log10_prefactor": 12.9}, {"step": "MoH2(EtCp)* → MoH(EtCp)* + H*", "rev-vdW-DF2": [-0.13, 0.28, 10.5, 11.0, 11.3], "r²SCAN+rVV10": [-0.13, 0.33, 10.0, 10.6, 11.0], "optB88-vdW": [0.04, 0.27, 10.6, 11.1, 11.4], "RPBE": [0.63, 0.63, 6.9, 7.9, 8.6], "bonds_at_the_saddle": "Mo–H 2.56 Å", "log10_prefactor": 13.5}, {"step": "MoH(EtCp)* → Mo(EtCp)* + H*", "rev-vdW-DF2": [0.06, 7.1, 8.4, 9.2], "r²SCAN+rVV10": [0.04, 0.55, 7.0, 8.2, 9.1], "optB88-vdW": [0.06, 0.34, 9.2, 10.1, 10.7], "RPBE": [0.07, 0.07, 12.5, 12.6, 12.8], "bonds_at_the_saddle": "Mo–H 2.68 Å", "log10_prefactor": 13.1}, {"step": "Mo(EtCp)* → Mo(cyclo[C(CHCH3)CHCHCHCH])* + H*", "rev-vdW-DF2": [-0.63, 0.27, 11.0, 11.3, 11.5], "r²SCAN+rVV10": [-0.76, 0.28, 10.9, 11.2, 11.5], "optB88-vdW": [0.33, 10.3, 10.7, 11.1], "RPBE": [-0.39, 0.36, 10.0, 10.5, 10.8], "bonds_at_the_saddle": "C–H 1.48 Å", "log10_prefactor": 13.7}, {"step": "Mo(cyclo[C(CHCH3)CHCHCHCH])* → Mo* + cyclo[C(CHCH3)CHCHCHCH]*", "rev-vdW-DF2": [-0.04, 0.18, 11.1, 11.5, 11.7], "r²SCAN+rVV10": [-0.01, 0.22, 10.6, 11.0, 11.4], "optB88-vdW": [-0.12, 0.12, 11.7, 12.0, 12.2], "RPBE": [-0.2, 0.11, 11.9, 12.1, 12.2], "bonds_at_the_saddle": "Mo–C 3.06 Å", "log10_prefactor": 13.0}, {"step": "cyclo[C(CHCH3)CHCHCHCH]* → cyclo[C(CHCH2)CHCHCHCH]* + H*", "times": "2", "rev-vdW-DF2": [-0.79, 0.33, 10.6, 11.0, 11.3], "r²SCAN+rVV10": [-0.88, 0.3, 10.9, 11.2, 11.5], "optB88-vdW": [-0.74, 0.41, 9.8, 10.3, 10.7], "RPBE": [-0.67, 0.39, 10.0, 10.5, 10.9], "bonds_at_the_saddle": "C–H 1.51 Å", "log10_prefactor": 13.9}, {"step": "cyclo[C(CHCH2)CHCHCHCH]* → cyclo[C(CHCH)CHCHCHCH]* + H*", "times": "2", "rev-vdW-DF2": [-0.38, 0.72, 6.7, 7.8, 8.6], "r²SCAN+rVV10": [-0.45, 0.72, 6.7, 7.8, 8.6], "optB88-vdW": [-0.33, 0.79, 5.9, 7.1, 8.0], "RPBE": [-0.32, 0.76, 6.2, 7.4, 8.2], "bonds_at_the_saddle": "C–H 1.45 Å", "log10_prefactor": 14.1}, {"step": "cyclo[C(CHCH)CHCHCHCH]* → cyclo[C(CHC)CHCHCHCH]* + H*", "times": "2", "rev-vdW-DF2": [-0.25, 0.64, 7.3, 8.4, 9.1], "r²SCAN+rVV10": [-0.31, 0.71, 6.6, 7.8, 8.6], "optB88-vdW": [-0.25, 0.63, 7.5, 8.5, 9.2], "RPBE": [-0.24, 0.62, 7.5, 8.6, 9.3], "bonds_at_the_saddle": "C–H 1.72 Å", "log10_prefactor": 14.0}, {"step": "cyclo[C(CHC)CHCHCHCH]* → cyclo[C(CC)CHCHCHCH]* + H*", "times": "2", "rev-vdW-DF2": [-0.19, 0.79, 6.1, 7.4, 8.3], "r²SCAN+rVV10": [-0.27, 0.79, 6.1, 7.3, 8.2], "optB88-vdW": [-0.15, 0.85, 5.4, 6.8, 7.8], "RPBE": [-0.15, 0.84, 5.6, 6.9, 7.9], "bonds_at_the_saddle": "C–H 1.52 Å", "log10_prefactor": 14.3}, {"step": "cyclo[C(CC)CHCHCHCH]* → CHCHCHCHCCC*", "times": "2", "rev-vdW-DF2": [-0.13, 0.93, 4.0, 5.6, 6.8], "r²SCAN+rVV10": [-0.21, 0.94, 3.9, 5.6, 6.7], "optB88-vdW": [-0.09, 0.98, 3.5, 5.3, 6.5], "RPBE": [-0.11, 0.97, 3.6, 5.3, 6.5], "bonds_at_the_saddle": "C–C 2.00 Å", "log10_prefactor": 13.8}, {"step": "CHCHCHCHCCC* → CCHCHCHCCC* + H*", "times": "2", "rev-vdW-DF2": [-0.43, 0.42, 9.8, 10.4, 10.9], "r²SCAN+rVV10": [-0.51, 0.44, 9.7, 10.3, 10.8], "optB88-vdW": [-0.43, 0.45, 9.5, 10.2, 10.7], "RPBE": [-0.44, 0.44, 9.6, 10.3, 10.8], "bonds_at_the_saddle": "C–H 1.55 Å", "log10_prefactor": 14.1}, {"step": "CCHCHCHCCC* → CCCHCHCCC* + H*", "times": "2", "rev-vdW-DF2": [-0.52, 0.51, 8.5, 9.3, 9.8], "r²SCAN+rVV10": [-0.63, 0.48, 8.8, 9.5, 10.0], "optB88-vdW": [-0.48, 0.57, 7.9, 8.8, 9.4], "RPBE": [-0.45, 0.61, 7.4, 8.4, 9.1], "bonds_at_the_saddle": "C–H 1.51 Å", "log10_prefactor": 13.8}, {"step": "CCCHCHCCC* → CCHCHCC* + C2*", "times": "2", "rev-vdW-DF2": [-0.55, 1.05, 2.3, 4.2, 5.5], "r²SCAN+rVV10": [-0.58, 1.12, 1.5, 3.5, 5.0], "optB88-vdW": [-0.6, 1.03, 2.5, 4.3, 5.7], "RPBE": [-0.58, 1.09, 1.8, 3.8, 5.2], "bonds_at_the_saddle": "C–C 2.22 Å", "log10_prefactor": 13.4}, {"step": "CCHCHCC* → CHCC* + CHC*", "times": "2", "rev-vdW-DF2": [-0.28, 1.07, 2.7, 4.6, 5.9], "r²SCAN+rVV10": [-0.41, 1.03, 3.1, 4.9, 6.1], "optB88-vdW": [-0.2, 1.16, 1.7, 3.7, 5.1], "RPBE": [-0.21, 1.17, 1.6, 3.6, 5.1], "bonds_at_the_saddle": "C–C 1.90 Å", "log10_prefactor": 13.9}, {"step": "CHCC* → C2* + CH*", "times": "2", "rev-vdW-DF2": [-0.85, 0.48, 8.3, 9.1, 9.8], "r²SCAN+rVV10": [-0.97, 0.49, 8.2, 9.1, 9.7], "optB88-vdW": [-0.89, 0.47, 8.4, 9.2, 9.8], "RPBE": [-0.89, 0.48, 8.3, 9.2, 9.8], "bonds_at_the_saddle": "C–C 1.95 Å", "log10_prefactor": 13.4}, {"step": "CHC* → C2* + H*", "times": "2", "rev-vdW-DF2": [-0.15, 1.0, 3.8, 5.5, 6.6], "r²SCAN+rVV10": [-0.21, 1.02, 3.6, 5.3, 6.5], "optB88-vdW": [-0.14, 1.05, 3.3, 5.1, 6.3], "RPBE": [-0.1, 1.05, 3.3, 5.0, 6.3], "bonds_at_the_saddle": "C–H 1.39 Å", "log10_prefactor": 14.3}, {"step": "CH* → C* + H*", "times": "2", "rev-vdW-DF2": [-0.01, 1.11, 2.3, 4.2, 5.5], "r²SCAN+rVV10": [-0.03, 1.18, 1.5, 3.5, 4.9], "optB88-vdW": [0.04, 1.17, 1.6, 3.6, 5.0], "RPBE": [0.16, 1.24, 0.9, 3.0, 4.5], "bonds_at_the_saddle": "C–H 1.53 Å", "log10_prefactor": 13.9}, {"step": "2 H* → H2*, with no saddle by assumption", "times": "10", "note": "Many starts of H2* fell apart as they relaxed on the learned potential PET-MAD, so the simulation lets it split and rejoin with no saddle, beside any path that has one. DFT didn't test that.", "reaction_energy_eV": {"rev-vdW-DF2": 1.01, "r²SCAN+rVV10": 1.13, "optB88-vdW": 0.99, "RPBE": 0.95}}, {"step": "H2* → H2(g)", "times": "10", "rev-vdW-DF2": [0.4, 0.4, 10.5, 11.1, 11.6], "r²SCAN+rVV10": [0.49, 0.49, 9.5, 10.3, 10.9], "optB88-vdW": [0.35, 0.35, 11.0, 11.6, 11.9], "RPBE": [0.21, 0.21, 12.6, 12.8, 13.0], "log10_prefactor": 14.7}, {"step": "Mo* → Mo(s)", "reaction_energy_eV": {"rev-vdW-DF2": -1.12, "r²SCAN+rVV10": -1.18, "optB88-vdW": -1.03, "RPBE": -0.99}}]}, {"dose": "HCHO", "sum": "7 HCHO(g) + 6 C2* + 2 C* → 7 C2H2(g) + 7 CO(g)", "steps": [{"step": "HCHO(g) → HCHO*", "times": "7", "rev-vdW-DF2": [-2.39, 0.0, 5.2, 5.1, 5.1], "r²SCAN+rVV10": [-2.68, 0.0, 5.2, 5.1, 5.1], "optB88-vdW": [-2.33, 0.0, 5.2, 5.1, 5.1], "RPBE": [-1.57, 0.0, 5.2, 5.1, 5.1]}, {"step": "HCHO* → HCO* + H*", "times": "7", "rev-vdW-DF2": [-0.46, 0.41, 9.9, 10.5, 10.9], "r²SCAN+rVV10": [-0.49, 0.43, 9.7, 10.3, 10.8], "optB88-vdW": [-0.44, 0.43, 9.6, 10.3, 10.7], "RPBE": [-0.42, 0.42, 9.8, 10.4, 10.8], "bonds_at_the_saddle": "C–H 1.62 Å", "log10_prefactor": 14.1}, {"step": "HCO* → CH* + O*", "times": "7", "rev-vdW-DF2": [-1.84, 0.3, 10.3, 10.8, 11.2], "r²SCAN+rVV10": [-2.01, 0.29, 10.4, 10.9, 11.3], "optB88-vdW": [-1.86, 0.27, 10.6, 11.0, 11.4], "RPBE": [-1.83, 0.33, 10.0, 10.6, 11.0], "bonds_at_the_saddle": "C–O 1.76 Å", "log10_prefactor": 13.4}, {"step": "C2* + O* → CCO*", "times": "6", "rev-vdW-DF2": [2.17, 2.7, -15.2, -10.2, -6.7], "r²SCAN+rVV10": [2.36, 2.87, -17.0, -11.7, -8.0], "optB88-vdW": [2.22, 2.74, -15.7, -10.6, -7.0], "RPBE": [1.98, 2.7, -15.2, -10.2, -6.7], "bonds_at_the_saddle": "C–O 1.58 Å", "log10_prefactor": 13.5}, {"step": "CCO* → CO* + C*", "times": "6", "rev-vdW-DF2": [-0.3, 0.84, 4.9, 6.4, 7.5], "r²SCAN+rVV10": [-0.37, 0.89, 4.4, 6.1, 7.2], "optB88-vdW": [-0.3, 0.79, 5.4, 6.9, 7.9], "RPBE": [-0.23, 0.64, 7.0, 8.2, 9.1], "bonds_at_the_saddle": "C–C 1.78 Å", "log10_prefactor": 13.9}, {"step": "CH* + C* → CHC*", "times": "7", "rev-vdW-DF2": [0.0, 1.32, -1.2, 1.3, 3.0], "r²SCAN+rVV10": [0.08, 1.4, -2.0, 0.6, 2.4], "optB88-vdW": [-0.02, 1.29, -0.8, 1.6, 3.3], "RPBE": [-0.1, 1.2, 0.1, 2.4, 3.9], "bonds_at_the_saddle": "C–C 2.05 Å", "log10_prefactor": 12.9}, {"step": "CHC* + H* → C2H2*", "times": "7", "rev-vdW-DF2": [0.03, 1.1, 2.0, 4.1, 5.5], "r²SCAN+rVV10": [0.08, 1.2, 1.0, 3.2, 4.8], "optB88-vdW": [0.01, 1.11, 1.9, 4.0, 5.4], "RPBE": [-0.01, 1.1, 2.0, 4.1, 5.5], "bonds_at_the_saddle": "C–H 1.69 Å", "log10_prefactor": 13.8}, {"step": "C2H2* → C2H2(g)", "times": "7", "rev-vdW-DF2": [4.13, 4.13, -26.5, -18.9, -13.6], "r²SCAN+rVV10": [4.46, 4.46, -30.1, -21.9, -16.1], "optB88-vdW": [3.98, 3.98, -24.9, -17.6, -12.5], "RPBE": [3.41, 3.41, -18.9, -12.6, -8.2], "log10_prefactor": 17.4}, {"step": "C* + O* → CO*", "rev-vdW-DF2": [1.73, 2.56, -13.8, -9.0, -5.7], "r²SCAN+rVV10": [1.88, 2.79, -16.1, -11.0, -7.4], "optB88-vdW": [1.71, 2.54, -13.5, -8.8, -5.5], "RPBE": [1.4, 2.42, -12.3, -7.8, -4.7], "bonds_at_the_saddle": "C–O 1.88 Å", "log10_prefactor": 13.5}, {"step": "CO* → CO(g)", "times": "7", "rev-vdW-DF2": [1.97, 1.97, -4.7, -1.1, 1.4], "r²SCAN+rVV10": [2.17, 2.17, -6.7, -2.8, -0.1], "optB88-vdW": [1.91, 1.91, -4.0, -0.5, 1.8], "RPBE": [1.45, 1.45, 0.9, 3.5, 5.3], "log10_prefactor": 16.2}]}]}, "competing_reactions": {"fastest_steps_of_each_reactant_and_ligand": {"MoH2(EtCp)2*": [{"step": "MoH2(EtCp)2* → MoH(EtCp)2* + H*, with no saddle by assumption", "note": "Many starts of MoH2(EtCp)2* fell apart as they relaxed on the learned potential PET-MAD, so the simulation lets it split and rejoin with no saddle, beside any path that has one. DFT didn't test that.", "reaction_energy_eV": {"rev-vdW-DF2": -0.23, "r²SCAN+rVV10": -0.28, "optB88-vdW": -0.23, "RPBE": 0.01}}, {"step": "MoH2(EtCp)2* → MoH(EtCp)2* + H*", "rev-vdW-DF2": [-0.23, 0.16, 12.0, 12.3, 12.4], "r²SCAN+rVV10": [-0.28, 0.18, 11.8, 12.1, 12.3], "optB88-vdW": [-0.23, 0.16, 12.0, 12.2, 12.4], "RPBE": [0.01, 0.21, 11.4, 11.8, 12.0], "bonds_at_the_saddle": "Mo–H 2.29 Å", "log10_prefactor": 13.6}, {"step": "MoH2(EtCp)2* → MoH2(cyclo[C(CHCH3)CHCHCHCH])(EtCp)* + H*", "values": "as above"}, {"step": "MoH2(EtCp)2* → MoH2(EtCp)2(g)", "rev-vdW-DF2": [4.77, 4.77, -33.8, -24.7, -18.4], "r²SCAN+rVV10": [5.22, 5.22, -38.6, -28.7, -21.8], "optB88-vdW": [4.59, 4.59, -31.9, -23.1, -17.0], "RPBE": [2.17, 2.17, -6.1, -1.9, 1.1], "log10_prefactor": 17.2}], "HCHO*": [{"step": "HCHO* → HCO* + H*", "values": "as above"}, {"step": "HCHO* → CH2* + O*", "rev-vdW-DF2": [-1.52, 0.41, 9.3, 10.0, 10.5], "r²SCAN+rVV10": [-1.65, 0.47, 8.7, 9.5, 10.1], "optB88-vdW": [-1.54, 0.39, 9.5, 10.1, 10.6], "RPBE": [-1.5, 0.42, 9.1, 9.9, 10.4], "bonds_at_the_saddle": "C–O 1.90 Å", "log10_prefactor": 13.6}, {"step": "HCHO* → HCHO(g)", "rev-vdW-DF2": [2.39, 2.39, -7.8, -3.4, -0.4], "r²SCAN+rVV10": [2.68, 2.68, -10.8, -5.9, -2.5], "optB88-vdW": [2.33, 2.33, -7.1, -2.9, 0.0], "RPBE": [1.57, 1.57, 1.0, 3.8, 5.8], "log10_prefactor": 17.6}], "(EtCp)*": [{"step": "(EtCp)* → cyclo[C(CHCH3)CHCHCHCH]* + H*", "rev-vdW-DF2": [-0.65, 0.12, 12.7, 12.7, 12.7], "r²SCAN+rVV10": [-0.78, 0.1, 12.9, 12.9, 12.9], "optB88-vdW": [-0.57, 0.17, 12.2, 12.3, 12.4], "RPBE": [-0.25, 0.35, 10.3, 10.8, 11.1], "bonds_at_the_saddle": "C–H 1.47 Å", "log10_prefactor": 13.8}, {"step": "(EtCp)* → cyclo[C(CH2CH2)CHCHCHCH]* + H*", "rev-vdW-DF2": [-0.56, 0.66, 6.9, 7.8, 8.5], "r²SCAN+rVV10": [-0.67, 0.68, 6.7, 7.6, 8.3], "optB88-vdW": [-0.47, 0.73, 6.2, 7.2, 8.0], "RPBE": [-0.12, 0.99, 3.4, 4.9, 6.0], "bonds_at_the_saddle": "C–H 1.56 Å", "log10_prefactor": 13.6}]}, "the_precursor_alone": {"about": "One dose and purge of the precursor on the clean face at 400 °C, in rev-vdW-DF2's simulation.", "gases_given_off_less_taken_up_per_nm2": {"H2(g)": 13, "MoH2(EtCp)2(g)": -1.6}, "left_on_each_nm2": {"CCCHCHCCC*": 2.4, "C2*": 1.9, "C*": 0.47, "CCCHCHCC*": 0.097}, "one_of_its_routes": "MoH2(EtCp)2(g) → Mo(s) + 2 CCCHCHCCC* + 8 H2(g)", "steps": [{"step": "MoH2(EtCp)2(g) → MoH2(EtCp)2*", "values": "as above"}, {"step": "MoH2(EtCp)2* → MoH(EtCp)2* + H*, with no saddle by assumption", "values": "as above"}, {"step": "MoH(EtCp)2* → Mo(EtCp)2* + H*", "rev-vdW-DF2": [-0.23, 0.12, 12.3, 12.5, 12.7], "r²SCAN+rVV10": [-0.26, 0.16, 11.9, 12.2, 12.3], "optB88-vdW": [-0.21, 0.11, 12.5, 12.6, 12.7], "RPBE": [-0.17, 0.04, 13.0, 13.1, 13.1], "bonds_at_the_saddle": "Mo–H 2.50 Å", "log10_prefactor": 13.6}, {"step": "Mo(EtCp)2* → Mo(cyclo[C(CHCH3)CHCHCHCH])(EtCp)* + H*", "rev-vdW-DF2": [-0.56, 8.2, 9.1, 9.7], "r²SCAN+rVV10": [-0.62, 0.57, 8.0, 8.8, 9.5], "optB88-vdW": [-0.51, 0.59, 7.7, 8.6, 9.3], "RPBE": [-0.56, 0.56, 8.0, 8.9, 9.5], "bonds_at_the_saddle": "C–H 1.57 Å", "log10_prefactor": 13.8}, {"step": "Mo(cyclo[C(CHCH3)CHCHCHCH])(EtCp)* → Mo(EtCp)* + cyclo[C(CHCH3)CHCHCHCH]*", "rev-vdW-DF2": [-0.08, 0.56, 7.5, 8.5, 9.3], "r²SCAN+rVV10": [-0.16, 0.6, 7.1, 8.2, 9.0], "optB88-vdW": [0.02, 0.51, 8.0, 9.0, 9.6], "RPBE": [0.46, 0.49, 8.3, 9.2, 9.8], "bonds_at_the_saddle": "Mo–C 3.19 Å", "log10_prefactor": 13.5}, {"step": "Mo(EtCp)* → Mo(cyclo[C(CHCH3)CHCHCHCH])* + H*", "values": "as above"}, {"step": "Mo(cyclo[C(CHCH3)CHCHCHCH])* → Mo* + cyclo[C(CHCH3)CHCHCHCH]*", "values": "as above"}, {"step": "cyclo[C(CHCH3)CHCHCHCH]* → cyclo[C(CHCH2)CHCHCHCH]* + H*", "times": "2", "values": "as above"}, {"step": "cyclo[C(CHCH2)CHCHCHCH]* → cyclo[C(CHCH)CHCHCHCH]* + H*", "times": "2", "values": "as above"}, {"step": "cyclo[C(CHCH)CHCHCHCH]* → cyclo[C(CHC)CHCHCHCH]* + H*", "times": "2", "values": "as above"}, {"step": "cyclo[C(CHC)CHCHCHCH]* → cyclo[C(CC)CHCHCHCH]* + H*", "times": "2", "values": "as above"}, {"step": "cyclo[C(CC)CHCHCHCH]* → CHCHCHCHCCC*", "times": "2", "values": "as above"}, {"step": "CHCHCHCHCCC* → CCHCHCHCCC* + H*", "times": "2", "values": "as above"}, {"step": "CCHCHCHCCC* → CCCHCHCCC* + H*", "times": "2", "values": "as above"}, {"step": "2 H* → H2*, with no saddle by assumption", "times": "8", "values": "as above"}, {"step": "H2* → H2(g)", "times": "8", "values": "as above"}, {"step": "Mo* → Mo(s)", "values": "as above"}]}, "by_thermodynamics": {"about": "Each reactant's most favourable overall reaction by itself or with the film, whatever its rate, among the calculated solids and this network's gases, by rev-vdW-DF2's free energy at 300 °C.", "MoH2(EtCp)2": {"reaction": "27 Mo(s) + MoH2(EtCp)2(g) → 14 Mo2C(s) + 10 H2(g)", "electronic energy, and free energy at 200, 300 and 400 °C with each gas at 1 bar, in eV": {"rev-vdW-DF2": [-7.38, -14.75, -15.79, -16.87], "r²SCAN+rVV10": [-5.66, -13.03, -14.07, -15.15], "optB88-vdW": [-6.74, -14.11, -15.15, -16.23], "RPBE": [-3.72, -11.09, -12.13, -13.21]}, "agreement": "The functionals agree on the sign at 300 °C, where they differ by up to 3.66 eV, or 26% of its mean size."}, "HCHO": {"reaction": "5/2 Mo(s) + HCHO(g) → Mo2C(s) + 1/2 MoO2(s) + H2(g)", "electronic energy, and free energy at 200, 300 and 400 °C with each gas at 1 bar, in eV": {"rev-vdW-DF2": [-2.58, -2.44, -2.37, -2.32], "r²SCAN+rVV10": [-2.65, -2.51, -2.45, -2.39], "optB88-vdW": [-2.64, -2.5, -2.44, -2.39], "RPBE": [-1.71, -1.57, -1.51, -1.46]}, "agreement": "The functionals agree on the sign at 300 °C, where they differ by up to 0.94 eV, or 43% of its mean size."}}, "decomposition_in_the_gas": {"method": "Single points in Gaussian bases in our DFT code, on PBE0-D3(BJ) structures, for the single steps that a search with the learned potential OrbMol-v2 found likeliest. Saddles have transition-state theory's rates, and bonds that break without one a ceiling, from rejoining at every collision. The rates are for 10 Pa of the vapour in 100 Pa of N2, and are forward ones alone, so less is lost where the products rejoin. Surfaces, chains and routes of several steps aren't counted, and can be far faster. Against 5 measured rates of silanes' and aluminium alkyls' eliminations at high pressure, the rates were off by a mean factor of 18.1 in ωB97M-V, 19.8 in PBE0-D3(BJ) and 86.0 in r²SCAN-D4. As free-energy barriers, in ωB97M-V, 8 differences between them of over 0.2 eV (0.68 on average) were 29% off, and 100% had the right sign. So ωB97M-V missed our pass mark (tenfold, with differences under 50% off and 85% right in sign). No transition metal's rate was checked, nor the slowing at low pressure. These rates aren't in the simulation.", "MoH2(EtCp)2": {"fastest_at_400_°C": "MoH2(EtCp)2 → Mo(EtCp)2 + H2", "doubts": ["Some of these results are doubtful; see the notes after them."], "log10 of a ceiling on the calculated channels' forward rate per second at 200, 300 and 400 °C": {"ωB97M-V": [5.8, 6.7, 6.8], "PBE0-D3(BJ)": [5.5, 6.7, 6.8], "r²SCAN-D4": [5.2, 6.6, 6.8], "ωB97M(2)": [2.7, 5.3, 6.6]}, "notes_on_the_results": {"doubts": ["The fastest channel, MoH2(EtCp)2 → Mo(EtCp)2 + H2, needs a change of spin, so its real rate may be lower by many powers of ten."]}}, "HCHO": {"fastest_at_400_°C": "HCHO → CO + H2", "log10 of the calculated channels' forward rate per second at 200, 300 and 400 °C": {"ωB97M-V": [-27.2, -20.6, -16.0], "PBE0-D3(BJ)": [-26.6, -20.1, -15.5], "r²SCAN-D4": [-25.1, -18.9, -14.5], "ωB97M(2)": [-28.1, -21.3, -16.5], "CCSD(T)": [-27.1, -20.5, -15.9]}}}}, "simulated_growth": {"about": "Simulated every 25 °C. Growth is the metal's atoms a nm² in the last cycle, and counts from 0.15. It's unlimited, as in chemical vapour deposition, if it's over 30 or if a dose of the precursor by itself still deposits over a quarter as much after 200 to 1,900 s of it, on the shared steps, which lack any traps or routes that this cycle's add. That deposit may then still be changing, by tenfold or more. What one reactant deposits otherwise is named at about that share, and etching is a net loss of the metal. Such rates assume an endless supply of gas. Self-limited growth needn't be saturated, since the cycle may clear the residues that stop a reactant by itself. A window is where growth is self-limited, the metal's share of the deposit is within 9 at.% of the film's, the precursor doesn't go on depositing with its residues, and no foreign solid is named. One is named only if it's favoured at the end of every dose (in unlimited growth, of the precursor's), among the elements and the incomplete set of compounds, nearly all binary, that were calculated. The face also has to hold over one atom a nm² of each of its foreign elements, even if only in whole ligands, so a solid may be favoured within a window too. Of several, the one that gains most for each of its atoms is named, though another may be more stable. Wherever growth passed those tests as self-limited, up to five cycles were also run with the precursor's dose 100 times as long, and likewise with that of any co-reactant with Al or Zn. The precursor's part of a deposit is its metal, and that co-reactant's is all the rest. Unless that part was then under 4.5 atoms a nm², or under 7.5 times the usual growth, whole runs followed with the dose 10 and 100 times as long, and one that swings gives its mean. A rise from one length to the next is steep if each usual dose's length adds over 0.15 atoms a nm², and over a quarter of the usual growth. Growth doesn't count as self-limited where that part passes 45 atoms a nm² (80 for the precursor on a metal, with a co-reactant of Si or B, or with one of Al or Zn where the precursor alone deposits under 0.15) with or after a steep rise, even if it then levels off. Where the hundredfold dose gave under 45, but over 13.5 and over 22.5 times the usual growth, a dose 1,000 times as long was run too, which counts only if its own rise is steep. All those runs start from the clean face, which a longer dose can poison sooner, so a rise can be missed. The amounts are given up to 400 °C, and not for the further runs. All four functionals put every checked deposition from a halide, a carbonyl or RuO4 too far uphill, by about half of its enthalpy's mean size, so a lack of growth, or etching, may be false even where they agree.", "doubt": "As the precursor lands, a ligand already lets go of much of its hold on the metal, so its binding includes that, and its first barriers aren't those of the whole molecule. Whether a search finds such a form is partly chance, and can make similar precursors' binding differ by over 2 eV. The precursor's carbon has no sink in the model's main runs, so any that stays shuts the face, and limits the growth by assumption. A lack of deposition by the precursor alone, or a window's upper end, is therefore no sign that it's stable. In the other limit, if its carbon can also become graphite with no barrier, which may be too easy, the precursor alone first goes on depositing at 200 °C in rev-vdW-DF2. Only bare C atoms and chains become graphite, so any other fragments can jam the face, and delay that by over 100 K. Near or below the simulated amounts of O*, DFT's layers rebuild the face or react, so their saturation is unsure, and a real face may go on reacting.", "rev-vdW-DF2": {"outcomes": {"50 to 625 °C": "no growth of Mo, with solid C favoured", "650 °C": "self-limited growth, with solid C favoured"}, "°C": [100, 150, 200, 250, 300, 350, 400], "Mo in a cycle": [0, 0, 0, 0, 0, 0, 0], "Mo from the precursor alone, with no sink for its carbon": [0, 0, 0, 0, 0, 0, 0], "Mo from the precursor alone, if its residues can form solids, and its carbon graphite, with no barrier": [0, 0, 0.97, 1.9, 5.7, 57, 470], "C left in broken ligands by its first dose": [24, 24, 25, 25, 25, 24, 22], "at_400_°C_where_the_cycles_give_no_growth": {"left_on_each_nm2": {"O*": 14, "CCCHCHCCC*": 4.3}}}, "r²SCAN+rVV10": {"outcomes": {"50 to 650 °C": "no growth of Mo, with solid C favoured"}, "°C": [100, 150, 200, 250, 300, 350, 400], "Mo in a cycle": [0, 0, 0, 0, 0, 0, 0], "Mo from the precursor alone, with no sink for its carbon": [0, 0, 0, 0, 0, 0, 0], "Mo from the precursor alone, if its residues can form solids, and its carbon graphite, with no barrier": [0, 0, 0, 1.8, 2.0, 6.0, 48], "C left in broken ligands by its first dose": [23, 24, 24, 25, 25, 24, 22], "at_400_°C_where_the_cycles_give_no_growth": {"left_on_each_nm2": {"O*": 14, "CCCHCHCCC*": 4.3}}}, "optB88-vdW": {"outcomes": {"50 to 600 °C": "no growth of Mo, with solid C favoured", "625 to 650 °C": "self-limited growth, with solid C favoured"}, "°C": [100, 150, 200, 250, 300, 350, 400], "Mo in a cycle": [0, 0, 0, 0, 0, 0, 0], "Mo from the precursor alone, with no sink for its carbon": [0, 0, 0, 0, 0, 0, 0], "Mo from the precursor alone, if its residues can form solids, and its carbon graphite, with no barrier": [0, 0, 0.41, 1.8, 3.1, 25, 210], "C left in broken ligands by its first dose": [24, 24, 25, 25, 25, 24, 22], "at_400_°C_where_the_cycles_give_no_growth": {"left_on_each_nm2": {"O*": 14, "CCCHCHCCC*": 4.4}}}, "RPBE": {"outcomes": {"50 to 225 °C": "no growth of Mo, with solid C favoured", "250 to 525 °C": "no growth of Mo, with solid C favoured; the precursor by itself deposits more if its residues can form Mo2C", "550 to 650 °C": "self-limited growth, with solid Mo2C favoured; the precursor by itself deposits more if its residues can form Mo2C"}, "°C": [100, 150, 200, 250, 300, 350, 400], "Mo in a cycle": [0, 0, 0, 0, 0, 0, 0], "Mo from the precursor alone, with no sink for its carbon": [0.14, 0.048, 0.032, 0, 0, 0, 0], "the same if its residues can form solids": [0.14, 0.021, 0, 7.5, 8.7, 92, 820], "Mo from the precursor alone, if its residues can form solids, and its carbon graphite, with no barrier": [0.024, 46, 110, 440, 5300, 45000, 87000], "still_changing_in_the_last_cycle": "550 °C", "C left in broken ligands by its first dose": [15, 13, 13, 13, 14, 14, 12], "at_400_°C_where_the_cycles_give_no_growth": {"left_on_each_nm2": {"O*": 6.6, "C2*": 5.0, "CCCHCHCCC*": 1.1, "C*": 0.47}}}, "rev-vdW-DF2, if every adsorbate crowds every other": {"50 to 100 °C": "no growth of Mo, with solid C favoured", "125 to 150 °C": "no growth of Mo, with solid MoC favoured", "175 to 475 °C": "no growth of Mo, with solid C favoured", "500 °C": "no growth of Mo, with solid MoC favoured", "525 to 550 °C": "no growth of Mo, with solid C favoured", "575 to 625 °C": "self-limited growth, with solid C favoured", "650 °C": "self-limited growth"}}, "one_simulated_cycle": {"about": "Cycle 14 of rev-vdW-DF2's simulation at 650 °C, on each nm². Only the largest amounts are given.", "doses": [{"dose": "MoH2(EtCp)2", "gases_given_off_less_taken_up": {"H2(g)": 2.5, "CO(g)": 0.52, "MoH2(EtCp)2(g)": -0.25}, "left_after_its_purge": {"C2*": 6.2, "O*": 4.4, "C*": 1.7}}, {"dose": "HCHO", "gases_given_off_less_taken_up": {"HCHO(g)": -2900000, "H2(g)": 2900000, "CO(g)": 2900000, "CO2(g)": 9.4, "C2H2(g)": 6.5, "H2O(g)": 0.047}, "left_after_its_purge": {"O*": 5.0, "C2*": 4.3, "C*": 2.5}}]}, "simulated_window_up_to_400_°C": {"rev-vdW-DF2": "none", "r²SCAN+rVV10": "none", "optB88-vdW": "none", "RPBE": "none", "agreement": "No functional has one.", "rev-vdW-DF2, if every adsorbate crowds every other": "none"}}